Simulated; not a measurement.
{"material": "amorphous Sr₀.₆Si₀.₄O₁.₄ on GaN", "family": "amorphous insulators on GaN and silicon carbide", "design": {"channel": "GaN", "host": "Sr", "guest": "Si", "share": 0.4, "nitrogen": 0}, "what": "one periodic stack of amorphous Sr₀.₆Si₀.₄O₁.₄ and GaN(0001), with two interfaces", "formula": "Ga120Sr28H18N120O75Si19", "method": "Quenched from the melt with the learned potential PET-MAD, and partly relaxed in r²SCAN with the channel's inner planes held. The barriers use this stack's line-up, HSE06 edges for the channel, and dielectric-dependent PBE0 edges for the vibrating glass. The channel is two mirrored halves, whose backs are capped with hydrogen and face each other across a gap.", "check_against_measurements": {"summary": "Barriers for holes were compared with 18 photoemission values from three groups, mostly of simple oxides on GaN. A change of insulator within one group's values was 0.63 eV off, against 1.03 eV for predicting no change, but among the metal oxides alone it was hardly better than predicting no change. Barriers for electrons failed the same check (1.6 eV off, no better than no change), and oxynitrides, the interface's own dipole and the other properties are unchecked.", "properties": {"barrier for holes": {"bar": "missed, with an error in a change of 0.63 eV, where 0.5 was allowed and predicting no change gives 1.03", "least_change_taken_as_resolved": "0.65 eV"}}, "failed": {"barrier for electrons": "an error in a change of 1.63 eV, against a bar of 0.50 and 1.60 for predicting no change"}}, "known_limit": "Against 12 measured cases on GaN and SiC, ten of this method's conduction edges were within about 0.8 eV, as often high as low. MgO's was about 3 eV too low, and that of an oxide of Al and Ti 1.5 eV too high. So a change in the barrier for electrons between insulators was no better than predicting none.", "caveats": ["By our own rule, a cell is partly crystallised if its cations' strongest Bragg peak is over half a perfect crystal's. Glassy ones have 0.15 to 0.4 of it, and some lie between.", "The hybrid's gaps of these glasses can miss those of real films by about 2 eV either way. Silica's is 9.9 eV against a measured 8.9 (Afanas'ev and Stesmans, 2000), and MgO's barriers on GaN are 2.3 eV for holes and 0.1 for electrons, against a measured 1.2 and 2.8 (Supardan and colleagues, 2019)."], "quench_ps": 13.8, "partly_crystallised": false, "strongest_bragg_peak_of_the_cations": 0.166, "barriers_ev": {"electrons": 2.919, "holes": 0.293}, "r2scan_gap_at_one_k_point_ev": 0.8, "largest_force_left_ev_angstrom": 0.089, "structure_from_learned_potential": {"lattice_angstrom": [[9.567, 5.524, 0.0], [-9.567, 5.524, 0.0], [0.0, 0.0, 49.94]], "sites_fractional": [["Ga", 0.9964, 0.4972, 0.5552], ["Ga", 0.1723, 0.8318, 0.5619], ["Ga", 0.9998, 0.0013, 0.5608], ["Ga", 0.1673, 0.3283, 0.5612], ["Ga", 0.3301, 0.6596, 0.5591], ["Ga", 0.3255, 0.156, 0.5649], ["Ga", 0.4966, 0.4974, 0.5616], ["Ga", 0.6664, 0.8312, 0.5626], ["Ga", 0.4957, 0.9958, 0.5574], ["Ga", 0.6637, 0.3265, 0.5632], ["Ga", 0.8342, 0.6666, 0.5675], ["Ga", 0.8277, 0.1616, 0.5588], ["N", 0.1643, 0.6621, 0.5477], ["N", 0.3298, 0.9961, 0.5475], ["N", 0.1652, 0.1644, 0.5483], ["N", 0.3309, 0.4954, 0.5473], ["N", 0.4982, 0.826, 0.5488], ["N", 0.4972, 0.3281, 0.5512], ["N", 0.668, 0.6647, 0.5507], ["N", 0.8298, 0.9965, 0.5479], ["N", 0.6661, 0.1663, 0.5471], ["N", 0.8287, 0.4975, 0.5504], ["N", 0.0014, 0.8312, 0.5511], ["N", 0.9976, 0.3294, 0.5495], ["Ga", 0.1678, 0.6681, 0.5085], ["Ga", 0.3319, 0.0003, 0.5093], ["Ga", 0.1672, 0.1661, 0.5098], ["Ga", 0.3335, 0.4991, 0.509], ["Ga", 0.5009, 0.8322, 0.5093], ["Ga", 0.4987, 0.3316, 0.511], ["Ga", 0.6674, 0.6665, 0.5109], ["Ga", 0.8328, 0.9987, 0.5092], ["Ga", 0.6668, 0.1677, 0.5087], ["Ga", 0.8301, 0.5002, 0.51], ["Ga", 0.9997, 0.8324, 0.511], ["Ga", 0.0005, 0.3317, 0.5089], ["N", 0.0, 0.5, 0.497], ["N", 0.1667, 0.8333, 0.497], ["N", 0.0, 0.0, 0.497], ["N", 0.1667, 0.3333, 0.497], ["N", 0.3333, 0.6667, 0.497], ["N", 0.3333, 0.1667, 0.497], ["N", 0.5, 0.5, 0.497], ["N", 0.6667, 0.8333, 0.497], ["N", 0.5, 0.0, 0.497], ["N", 0.6667, 0.3333, 0.497], ["N", 0.8333, 0.6667, 0.497], ["N", 0.8333, 0.1667, 0.497], ["Ga", 0.0, 0.5, 0.4578], ["Ga", 0.1667, 0.8333, 0.4578], ["Ga", 0.0, 0.0, 0.4578], ["Ga", 0.1667, 0.3333, 0.4578], ["Ga", 0.3333, 0.6667, 0.4578], ["Ga", 0.3333, 0.1667, 0.4578], ["Ga", 0.5, 0.5, 0.4578], ["Ga", 0.6667, 0.8333, 0.4578], ["Ga", 0.5, 0.0, 0.4578], ["Ga", 0.6667, 0.3333, 0.4578], ["Ga", 0.8333, 0.6667, 0.4578], ["Ga", 0.8333, 0.1667, 0.4578], ["N", 0.1667, 0.6667, 0.445], ["N", 0.3333, 1.0, 0.445], ["N", 0.1667, 0.1667, 0.445], ["N", 0.3333, 0.5, 0.445], ["N", 0.5, 0.8333, 0.445], ["N", 0.5, 0.3333, 0.445], ["N", 0.6667, 0.6667, 0.445], ["N", 0.8333, 1.0, 0.445], ["N", 0.6667, 0.1667, 0.445], ["N", 0.8333, 0.5, 0.445], ["N", 0.0, 0.8333, 0.445], ["N", 1.0, 0.3333, 0.445], ["Ga", 0.1667, 0.6667, 0.4058], ["Ga", 0.3333, 1.0, 0.4058], ["Ga", 0.1667, 0.1667, 0.4058], ["Ga", 0.3333, 0.5, 0.4058], ["Ga", 0.5, 0.8333, 0.4058], ["Ga", 0.5, 0.3333, 0.4058], ["Ga", 0.6667, 0.6667, 0.4058], ["Ga", 0.8333, 1.0, 0.4058], ["Ga", 0.6667, 0.1667, 0.4058], ["Ga", 0.8333, 0.5, 0.4058], ["Ga", 0.0, 0.8333, 0.4058], ["Ga", 1.0, 0.3333, 0.4058], ["N", 0.0, 0.5, 0.393], ["N", 0.1667, 0.8333, 0.393], ["N", 0.0, 0.0, 0.393], ["N", 0.1667, 0.3333, 0.393], ["N", 0.3333, 0.6667, 0.393], ["N", 0.3333, 0.1667, 0.393], ["N", 0.5, 0.5, 0.393], ["N", 0.6667, 0.8333, 0.393], ["N", 0.5, 0.0, 0.393], ["N", 0.6667, 0.3333, 0.393], ["N", 0.8333, 0.6667, 0.393], ["N", 0.8333, 0.1667, 0.393], ["Ga", 0.0, 0.5, 0.3538], ["Ga", 0.1667, 0.8333, 0.3538], ["Ga", 0.0, 0.0, 0.3538], ["Ga", 0.1667, 0.3333, 0.3538], ["Ga", 0.3333, 0.6667, 0.3538], ["Ga", 0.3333, 0.1667, 0.3538], ["Ga", 0.5, 0.5, 0.3538], ["Ga", 0.6667, 0.8333, 0.3538], ["Ga", 0.5, 0.0, 0.3538], ["Ga", 0.6667, 0.3333, 0.3538], ["Ga", 0.8333, 0.6667, 0.3538], ["Ga", 0.8333, 0.1667, 0.3538], ["N", 0.1667, 0.6667, 0.341], ["N", 0.3333, 1.0, 0.341], ["N", 0.1667, 0.1667, 0.341], ["N", 0.3333, 0.5, 0.341], ["N", 0.5, 0.8333, 0.341], ["N", 0.5, 0.3333, 0.341], ["N", 0.6667, 0.6667, 0.341], ["N", 0.8333, 1.0, 0.341], ["N", 0.6667, 0.1667, 0.341], ["N", 0.8333, 0.5, 0.341], ["N", 0.0, 0.8333, 0.341], ["N", 1.0, 0.3333, 0.341], ["H", 0.3333, 1.0, 0.3206], ["H", 0.1667, 0.1667, 0.3206], ["H", 0.3333, 0.5, 0.3206], ["H", 0.5, 0.8333, 0.3206], ["H", 0.6667, 0.6667, 0.3206], ["H", 0.6667, 0.1667, 0.3206], ["H", 0.8333, 0.5, 0.3206], ["H", 0.0, 0.8333, 0.3206], ["H", 1.0, 0.3333, 0.3206], ["Ga", 0.9972, 0.5023, 0.0018], ["Ga", 0.1687, 0.8343, 0.9954], ["Ga", 0.9952, 0.0001, 0.9965], ["Ga", 0.1682, 0.3347, 0.0025], ["Ga", 0.3312, 0.6655, 0.0013], ["Ga", 0.327, 0.1643, 0.994], ["Ga", 0.497, 0.4991, 0.0003], ["Ga", 0.6614, 0.8291, 0.0096], ["Ga", 0.5047, 0.9995, 0.9973], ["Ga", 0.6685, 0.3388, 0.9979], ["Ga", 0.8298, 0.6696, 0.9971], ["Ga", 0.8306, 0.1676, 0.0067], ["N", 0.1658, 0.6685, 0.0125], ["N", 0.3361, 0.0009, 0.01], ["N", 0.1623, 0.1632, 0.0118], ["N", 0.334, 0.5012, 0.0148], ["N", 0.496, 0.8327, 0.0141], ["N", 0.4974, 0.3304, 0.0105], ["N", 0.6631, 0.6633, 0.0141], ["N", 0.8297, 0.9994, 0.0136], ["N", 0.6654, 0.1711, 0.0125], ["N", 0.8301, 0.504, 0.0128], ["N", 0.0007, 0.8359, 0.0105], ["N", 0.9984, 0.3332, 0.0137], ["Ga", 0.1667, 0.6685, 0.0516], ["Ga", 0.3326, 0.0002, 0.0498], ["Ga", 0.1671, 0.1651, 0.051], ["Ga", 0.3343, 0.5007, 0.0529], ["Ga", 0.4968, 0.8337, 0.0533], ["Ga", 0.4985, 0.3313, 0.0505], ["Ga", 0.6667, 0.663, 0.0531], ["Ga", 0.8361, 0.0009, 0.0536], ["Ga", 0.664, 0.1673, 0.0522], ["Ga", 0.832, 0.5006, 0.0516], ["Ga", 0.0009, 0.8335, 0.0501], ["Ga", 0.0017, 0.3352, 0.0532], ["N", 0.0, 0.5, 0.0648], ["N", 0.1667, 0.8333, 0.0648], ["N", 0.0, 0.0, 0.0648], ["N", 0.1667, 0.3333, 0.0648], ["N", 0.3333, 0.6667, 0.0648], ["N", 0.3333, 0.1667, 0.0648], ["N", 0.5, 0.5, 0.0648], ["N", 0.6667, 0.8333, 0.0648], ["N", 0.5, 0.0, 0.0648], ["N", 0.6667, 0.3333, 0.0648], ["N", 0.8333, 0.6667, 0.0648], ["N", 0.8333, 0.1667, 0.0648], ["Ga", 0.0, 0.5, 0.104], ["Ga", 0.1667, 0.8333, 0.104], ["Ga", 0.0, 0.0, 0.104], ["Ga", 0.1667, 0.3333, 0.104], ["Ga", 0.3333, 0.6667, 0.104], ["Ga", 0.3333, 0.1667, 0.104], ["Ga", 0.5, 0.5, 0.104], ["Ga", 0.6667, 0.8333, 0.104], ["Ga", 0.5, 0.0, 0.104], ["Ga", 0.6667, 0.3333, 0.104], ["Ga", 0.8333, 0.6667, 0.104], ["Ga", 0.8333, 0.1667, 0.104], ["N", 0.1667, 0.6667, 0.1168], ["N", 0.3333, 1.0, 0.1168], ["N", 0.1667, 0.1667, 0.1168], ["N", 0.3333, 0.5, 0.1168], ["N", 0.5, 0.8333, 0.1168], ["N", 0.5, 0.3333, 0.1168], ["N", 0.6667, 0.6667, 0.1168], ["N", 0.8333, 1.0, 0.1168], ["N", 0.6667, 0.1667, 0.1168], ["N", 0.8333, 0.5, 0.1168], ["N", 0.0, 0.8333, 0.1168], ["N", 1.0, 0.3333, 0.1168], ["Ga", 0.1667, 0.6667, 0.156], ["Ga", 0.3333, 1.0, 0.156], ["Ga", 0.1667, 0.1667, 0.156], ["Ga", 0.3333, 0.5, 0.156], ["Ga", 0.5, 0.8333, 0.156], ["Ga", 0.5, 0.3333, 0.156], ["Ga", 0.6667, 0.6667, 0.156], ["Ga", 0.8333, 1.0, 0.156], ["Ga", 0.6667, 0.1667, 0.156], ["Ga", 0.8333, 0.5, 0.156], ["Ga", 0.0, 0.8333, 0.156], ["Ga", 1.0, 0.3333, 0.156], ["N", 0.0, 0.5, 0.1688], ["N", 0.1667, 0.8333, 0.1688], ["N", 0.0, 0.0, 0.1688], ["N", 0.1667, 0.3333, 0.1688], ["N", 0.3333, 0.6667, 0.1688], ["N", 0.3333, 0.1667, 0.1688], ["N", 0.5, 0.5, 0.1688], ["N", 0.6667, 0.8333, 0.1688], ["N", 0.5, 0.0, 0.1688], ["N", 0.6667, 0.3333, 0.1688], ["N", 0.8333, 0.6667, 0.1688], ["N", 0.8333, 0.1667, 0.1688], ["Ga", 0.0, 0.5, 0.208], ["Ga", 0.1667, 0.8333, 0.208], ["Ga", 0.0, 0.0, 0.208], ["Ga", 0.1667, 0.3333, 0.208], ["Ga", 0.3333, 0.6667, 0.208], ["Ga", 0.3333, 0.1667, 0.208], ["Ga", 0.5, 0.5, 0.208], ["Ga", 0.6667, 0.8333, 0.208], ["Ga", 0.5, 0.0, 0.208], ["Ga", 0.6667, 0.3333, 0.208], ["Ga", 0.8333, 0.6667, 0.208], ["Ga", 0.8333, 0.1667, 0.208], ["N", 0.1667, 0.6667, 0.2208], ["N", 0.3333, 1.0, 0.2208], ["N", 0.1667, 0.1667, 0.2208], ["N", 0.3333, 0.5, 0.2208], ["N", 0.5, 0.8333, 0.2208], ["N", 0.5, 0.3333, 0.2208], ["N", 0.6667, 0.6667, 0.2208], ["N", 0.8333, 1.0, 0.2208], ["N", 0.6667, 0.1667, 0.2208], ["N", 0.8333, 0.5, 0.2208], ["N", 0.0, 0.8333, 0.2208], ["N", 1.0, 0.3333, 0.2208], ["H", 0.3333, 1.0, 0.2413], ["H", 0.1667, 0.1667, 0.2413], ["H", 0.3333, 0.5, 0.2413], ["H", 0.5, 0.8333, 0.2413], ["H", 0.6667, 0.6667, 0.2413], ["H", 0.6667, 0.1667, 0.2413], ["H", 0.8333, 0.5, 0.2413], ["H", 0.0, 0.8333, 0.2413], ["H", 1.0, 0.3333, 0.2413], ["Sr", 0.3633, 0.2528, 0.6396], ["O", 0.9691, 0.6457, 0.7952], ["O", 0.6877, 0.7443, 0.9074], ["O", 0.3529, 0.9951, 0.6592], ["Sr", 0.7095, 0.3529, 0.734], ["O", 0.8754, 0.7678, 0.6569], ["O", 0.1339, 0.7234, 0.8726], ["O", 0.0611, 0.015, 0.9006], ["O", 0.4461, 0.3104, 0.8364], ["O", 0.3428, 0.6513, 0.9646], ["Sr", 0.1096, 0.1941, 0.933], ["Si", 0.2431, 0.7117, 0.6176], ["O", 0.3515, 0.0006, 0.8808], ["O", 0.8586, 0.121, 0.8468], ["Sr", 0.2741, 0.1676, 0.874], ["O", 0.6365, 0.191, 0.8167], ["Si", 0.5542, 0.7963, 0.6972], ["O", 0.1812, 0.3495, 0.5973], ["Si", 0.8317, 0.008, 0.61], ["O", 0.3035, 0.1532, 0.9581], ["O", 0.5441, 0.9105, 0.6761], ["O", 0.7015, 0.512, 0.8525], ["O", 0.4784, 0.4063, 0.8869], ["Si", 0.8458, 0.8126, 0.6857], ["O", 0.6762, 0.7662, 0.6848], ["Si", 0.3316, 0.505, 0.9539], ["O", 0.1629, 0.7927, 0.7226], ["O", 0.6306, 0.4941, 0.7087], ["O", 0.9198, 0.9852, 0.6889], ["O", 0.6975, 0.3548, 0.9606], ["Sr", 0.6321, 0.665, 0.6347], ["O", 0.4188, 0.2766, 0.688], ["Si", 0.8235, 0.2121, 0.9038], ["O", 0.1658, 0.4107, 0.7292], ["Sr", 0.8917, 0.4967, 0.8718], ["Sr", 0.3122, 0.0424, 0.707], ["O", 0.4057, 0.6639, 0.7016], ["O", 0.1242, 0.0976, 0.6526], ["O", 0.5349, 0.3316, 0.7654], ["Sr", 0.1862, 0.693, 0.8222], ["O", 0.3904, 0.8071, 0.6335], ["O", 0.6864, 0.3218, 0.6821], ["O", 0.1846, 0.0883, 0.7403], ["Si", 0.5337, 0.4499, 0.8561], ["O", 0.6154, 0.8807, 0.7252], ["O", 0.462, 0.5109, 0.5975], ["Sr", 0.6753, 0.4159, 0.8067], ["O", 0.7612, 0.0462, 0.9049], ["O", 0.9803, 0.2895, 0.8886], ["O", 0.7938, 0.1313, 0.5984], ["Si", 0.5845, 0.3913, 0.6833], ["O", 0.8408, 0.3862, 0.7753], ["Si", 0.1684, 0.4352, 0.7614], ["O", 0.7913, 0.679, 0.9626], ["O", 0.5082, 0.0447, 0.7329], ["Sr", 0.3913, 0.0136, 0.9352], ["O", 0.9492, 0.0046, 0.9616], ["Sr", 0.0183, 0.1572, 0.731], ["Sr", 0.086, 0.9069, 0.6243], ["Si", 0.9628, 0.5431, 0.772], ["O", 0.988, 0.5743, 0.6909], ["O", 0.9813, 0.4875, 0.9656], ["O", 0.5125, 0.0079, 0.593], ["O", 0.5525, 0.9906, 0.9633], ["Sr", 0.1589, 0.6266, 0.9315], ["Sr", 0.2976, 0.3888, 0.8153], ["Sr", 0.1796, 0.5056, 0.681], ["O", 0.8571, 0.0357, 0.6418], ["O", 0.7851, 0.1544, 0.7277], ["O", 0.1156, 0.551, 0.7685], ["O", 0.2816, 0.1113, 0.5989], ["Si", 0.6433, 0.0279, 0.7405], ["O", 0.9157, 0.7656, 0.7092], ["Si", 0.9994, 0.2676, 0.8555], ["Sr", 0.4531, 0.6471, 0.8865], ["Sr", 0.3468, 0.7584, 0.75], ["O", 0.4845, 0.5582, 0.8444], ["O", 0.389, 0.8139, 0.854], ["O", 0.2022, 0.8005, 0.5972], ["Sr", 0.6349, 0.5164, 0.9274], ["O", 0.0103, 0.4017, 0.8391], ["Si", 0.3123, 0.4856, 0.6102], ["O", 0.6955, 0.8628, 0.6002], ["Si", 0.4607, 0.9458, 0.6523], ["O", 0.647, 0.0079, 0.7719], ["Si", 0.3006, 0.8336, 0.8785], ["O", 0.297, 0.6229, 0.5971], ["O", 0.1736, 0.8222, 0.9587], ["O", 0.1374, 0.2546, 0.8508], ["Si", 0.6411, 0.1318, 0.6077], ["O", 0.9705, 0.0219, 0.5967], ["Sr", 0.415, 0.4018, 0.7355], ["O", 0.7268, 0.2596, 0.8887], ["O", 0.6791, 0.2887, 0.5996], ["Si", 0.0042, 0.6793, 0.7143], ["Si", 0.9934, 0.1008, 0.6641], ["O", 0.6031, 0.4572, 0.653], ["O", 0.9312, 0.5976, 0.743], ["Sr", 0.7579, 0.1594, 0.6805], ["Sr", 0.4673, 0.0954, 0.783], ["O", 0.1893, 0.3745, 0.9667], ["Sr", 0.983, 0.8297, 0.9352], ["O", 0.4727, 0.5049, 0.9634], ["O", 0.8612, 0.2763, 0.9345], ["O", 0.0093, 0.2431, 0.6757], ["Sr", 0.8622, 0.5363, 0.6472], ["O", 0.842, 0.6656, 0.6032], ["O", 0.2749, 0.8608, 0.7849], ["O", 0.3023, 0.4924, 0.9225], ["O", 0.3285, 0.4917, 0.6415], ["O", 0.0772, 0.2886, 0.7767], ["Sr", 0.0908, 0.8745, 0.7653], ["Sr", 0.5895, 0.0776, 0.857], ["Sr", 0.8378, 0.1937, 0.8003], ["O", 0.608, 0.0833, 0.6388], ["O", 0.3303, 0.5217, 0.7712], ["O", 0.878, 0.5214, 0.9216], ["Sr", 0.6931, 0.8951, 0.943], ["Si", 0.848, 0.4104, 0.9457], ["O", 0.115, 0.61, 0.6357], ["Sr", 0.8508, 0.9276, 0.877], ["O", 0.3514, 0.7966, 0.9067]]}, "structure_after_r2scan": {"lattice_angstrom": [[9.567, 5.524, 0.0], [-9.567, 5.524, 0.0], [0.0, 0.0, 49.94]], "sites_fractional": [["Ga", 0.9985, 0.4987, 0.5558], ["Ga", 0.1744, 0.8331, 0.5623], ["Ga", 0.0025, 0.0032, 0.5611], ["Ga", 0.1702, 0.3305, 0.5619], ["Ga", 0.3328, 0.6614, 0.5596], ["Ga", 0.3288, 0.1589, 0.5653], ["Ga", 0.4995, 0.4997, 0.5619], ["Ga", 0.6694, 0.8339, 0.5632], ["Ga", 0.4978, 0.9977, 0.5583], ["Ga", 0.6662, 0.3285, 0.5634], ["Ga", 0.8369, 0.669, 0.5677], ["Ga", 0.83, 0.1634, 0.5591], ["N", 0.1668, 0.6635, 0.548], ["N", 0.3323, 0.9979, 0.5478], ["N", 0.1679, 0.1668, 0.5486], ["N", 0.3332, 0.4974, 0.5475], ["N", 0.5007, 0.8283, 0.5491], ["N", 0.5002, 0.3307, 0.5511], ["N", 0.6703, 0.6675, 0.5507], ["N", 0.8321, 0.9986, 0.5481], ["N", 0.6683, 0.1677, 0.5472], ["N", 0.8311, 0.4993, 0.5504], ["N", 0.0044, 0.8336, 0.5511], ["N", 0.0001, 0.3309, 0.5496], ["Ga", 0.168, 0.6683, 0.5088], ["Ga", 0.3324, 0.0006, 0.5096], ["Ga", 0.1676, 0.1665, 0.5101], ["Ga", 0.3337, 0.4992, 0.5093], ["Ga", 0.5012, 0.8326, 0.5097], ["Ga", 0.4991, 0.332, 0.5112], ["Ga", 0.6676, 0.667, 0.5111], ["Ga", 0.833, 0.9988, 0.5094], ["Ga", 0.6669, 0.1677, 0.5089], ["Ga", 0.8304, 0.5004, 0.5102], ["Ga", 0.0002, 0.8328, 0.5112], ["Ga", 0.0008, 0.3318, 0.5092], ["N", 0.0, 0.5, 0.497], ["N", 0.1667, 0.8333, 0.497], ["N", 0.0, 0.0, 0.497], ["N", 0.1667, 0.3333, 0.497], ["N", 0.3333, 0.6667, 0.497], ["N", 0.3333, 0.1667, 0.497], ["N", 0.5, 0.5, 0.497], ["N", 0.6667, 0.8333, 0.497], ["N", 0.5, 0.0, 0.497], ["N", 0.6667, 0.3333, 0.497], ["N", 0.8333, 0.6667, 0.497], ["N", 0.8333, 0.1667, 0.497], ["Ga", 0.0, 0.5, 0.4578], ["Ga", 0.1667, 0.8333, 0.4578], ["Ga", 0.0, 0.0, 0.4578], ["Ga", 0.1667, 0.3333, 0.4578], ["Ga", 0.3333, 0.6667, 0.4578], ["Ga", 0.3333, 0.1667, 0.4578], ["Ga", 0.5, 0.5, 0.4578], ["Ga", 0.6667, 0.8333, 0.4578], ["Ga", 0.5, 0.0, 0.4578], ["Ga", 0.6667, 0.3333, 0.4578], ["Ga", 0.8333, 0.6667, 0.4578], ["Ga", 0.8333, 0.1667, 0.4578], ["N", 0.1667, 0.6667, 0.445], ["N", 0.3333, 1.0, 0.445], ["N", 0.1667, 0.1667, 0.445], ["N", 0.3333, 0.5, 0.445], ["N", 0.5, 0.8333, 0.445], ["N", 0.5, 0.3333, 0.445], ["N", 0.6667, 0.6667, 0.445], ["N", 0.8333, 1.0, 0.445], ["N", 0.6667, 0.1667, 0.445], ["N", 0.8333, 0.5, 0.445], ["N", 0.0, 0.8333, 0.445], ["N", 1.0, 0.3333, 0.445], ["Ga", 0.1667, 0.6667, 0.4058], ["Ga", 0.3333, 1.0, 0.4058], ["Ga", 0.1667, 0.1667, 0.4058], ["Ga", 0.3333, 0.5, 0.4058], ["Ga", 0.5, 0.8333, 0.4058], ["Ga", 0.5, 0.3333, 0.4058], ["Ga", 0.6667, 0.6667, 0.4058], ["Ga", 0.8333, 1.0, 0.4058], ["Ga", 0.6667, 0.1667, 0.4058], ["Ga", 0.8333, 0.5, 0.4058], ["Ga", 0.0, 0.8333, 0.4058], ["Ga", 1.0, 0.3333, 0.4058], ["N", 0.0, 0.5, 0.393], ["N", 0.1667, 0.8333, 0.393], ["N", 0.0, 0.0, 0.393], ["N", 0.1667, 0.3333, 0.393], ["N", 0.3333, 0.6667, 0.393], ["N", 0.3333, 0.1667, 0.393], ["N", 0.5, 0.5, 0.393], ["N", 0.6667, 0.8333, 0.393], ["N", 0.5, 0.0, 0.393], ["N", 0.6667, 0.3333, 0.393], ["N", 0.8333, 0.6667, 0.393], ["N", 0.8333, 0.1667, 0.393], ["Ga", 0.0, 0.5, 0.3538], ["Ga", 0.1667, 0.8333, 0.3538], ["Ga", 0.0, 0.0, 0.3538], ["Ga", 0.1667, 0.3333, 0.3538], ["Ga", 0.3333, 0.6667, 0.3538], ["Ga", 0.3333, 0.1667, 0.3538], ["Ga", 0.5, 0.5, 0.3538], ["Ga", 0.6667, 0.8333, 0.3538], ["Ga", 0.5, 0.0, 0.3538], ["Ga", 0.6667, 0.3333, 0.3538], ["Ga", 0.8333, 0.6667, 0.3538], ["Ga", 0.8333, 0.1667, 0.3538], ["N", 0.1667, 0.6667, 0.341], ["N", 0.3333, 1.0, 0.341], ["N", 0.1667, 0.1667, 0.341], ["N", 0.3333, 0.5, 0.341], ["N", 0.5, 0.8333, 0.341], ["N", 0.5, 0.3333, 0.341], ["N", 0.6667, 0.6667, 0.341], ["N", 0.8333, 1.0, 0.341], ["N", 0.6667, 0.1667, 0.341], ["N", 0.8333, 0.5, 0.341], ["N", 0.0, 0.8333, 0.341], ["N", 1.0, 0.3333, 0.341], ["H", 0.3333, 1.0, 0.3206], ["H", 0.1667, 0.1667, 0.3206], ["H", 0.3333, 0.5, 0.3206], ["H", 0.5, 0.8333, 0.3206], ["H", 0.6667, 0.6667, 0.3206], ["H", 0.6667, 0.1667, 0.3206], ["H", 0.8333, 0.5, 0.3206], ["H", 0.0, 0.8333, 0.3206], ["H", 1.0, 0.3333, 0.3206], ["Ga", 0.9985, 0.5033, 0.0012], ["Ga", 0.1714, 0.8368, 0.996], ["Ga", 0.9966, 0.0054, 0.9971], ["Ga", 0.1695, 0.334, 0.0022], ["Ga", 0.3305, 0.6648, 0.0011], ["Ga", 0.3306, 0.1649, 0.9952], ["Ga", 0.4969, 0.5003, 0.9996], ["Ga", 0.6624, 0.8307, 0.0083], ["Ga", 0.5067, 0.0012, 0.9985], ["Ga", 0.6703, 0.3423, 0.9983], ["Ga", 0.8331, 0.6755, 0.9966], ["Ga", 0.8303, 0.167, 0.0056], ["N", 0.166, 0.6688, 0.0126], ["N", 0.3383, 0.0012, 0.0112], ["N", 0.1652, 0.1648, 0.0123], ["N", 0.3345, 0.5015, 0.0146], ["N", 0.4959, 0.8314, 0.0141], ["N", 0.4999, 0.3342, 0.0109], ["N", 0.6637, 0.6644, 0.0135], ["N", 0.8297, 0.0002, 0.0142], ["N", 0.668, 0.1749, 0.0129], ["N", 0.8333, 0.5083, 0.0125], ["N", 0.0034, 0.8402, 0.0106], ["N", 0.9992, 0.3334, 0.0132], ["Ga", 0.1666, 0.6685, 0.0515], ["Ga", 0.3329, 0.0001, 0.0502], ["Ga", 0.1673, 0.1653, 0.051], ["Ga", 0.3344, 0.5006, 0.0526], ["Ga", 0.4971, 0.8333, 0.053], ["Ga", 0.4989, 0.3321, 0.0504], ["Ga", 0.6666, 0.6633, 0.0525], ["Ga", 0.8356, 0.0008, 0.0535], ["Ga", 0.6648, 0.168, 0.0521], ["Ga", 0.8326, 0.5014, 0.0512], ["Ga", 0.0013, 0.8341, 0.05], ["Ga", 0.0015, 0.3349, 0.0526], ["N", 0.0, 0.5, 0.0648], ["N", 0.1667, 0.8333, 0.0648], ["N", 0.0, 0.0, 0.0648], ["N", 0.1667, 0.3333, 0.0648], ["N", 0.3333, 0.6667, 0.0648], ["N", 0.3333, 0.1667, 0.0648], ["N", 0.5, 0.5, 0.0648], ["N", 0.6667, 0.8333, 0.0648], ["N", 0.5, 0.0, 0.0648], ["N", 0.6667, 0.3333, 0.0648], ["N", 0.8333, 0.6667, 0.0648], ["N", 0.8333, 0.1667, 0.0648], ["Ga", 0.0, 0.5, 0.104], ["Ga", 0.1667, 0.8333, 0.104], ["Ga", 0.0, 0.0, 0.104], ["Ga", 0.1667, 0.3333, 0.104], ["Ga", 0.3333, 0.6667, 0.104], ["Ga", 0.3333, 0.1667, 0.104], ["Ga", 0.5, 0.5, 0.104], ["Ga", 0.6667, 0.8333, 0.104], ["Ga", 0.5, 0.0, 0.104], ["Ga", 0.6667, 0.3333, 0.104], ["Ga", 0.8333, 0.6667, 0.104], ["Ga", 0.8333, 0.1667, 0.104], ["N", 0.1667, 0.6667, 0.1168], ["N", 0.3333, 1.0, 0.1168], ["N", 0.1667, 0.1667, 0.1168], ["N", 0.3333, 0.5, 0.1168], ["N", 0.5, 0.8333, 0.1168], ["N", 0.5, 0.3333, 0.1168], ["N", 0.6667, 0.6667, 0.1168], ["N", 0.8333, 1.0, 0.1168], ["N", 0.6667, 0.1667, 0.1168], ["N", 0.8333, 0.5, 0.1168], ["N", 0.0, 0.8333, 0.1168], ["N", 1.0, 0.3333, 0.1168], ["Ga", 0.1667, 0.6667, 0.156], ["Ga", 0.3333, 1.0, 0.156], ["Ga", 0.1667, 0.1667, 0.156], ["Ga", 0.3333, 0.5, 0.156], ["Ga", 0.5, 0.8333, 0.156], ["Ga", 0.5, 0.3333, 0.156], ["Ga", 0.6667, 0.6667, 0.156], ["Ga", 0.8333, 1.0, 0.156], ["Ga", 0.6667, 0.1667, 0.156], ["Ga", 0.8333, 0.5, 0.156], ["Ga", 0.0, 0.8333, 0.156], ["Ga", 1.0, 0.3333, 0.156], ["N", 0.0, 0.5, 0.1688], ["N", 0.1667, 0.8333, 0.1688], ["N", 0.0, 0.0, 0.1688], ["N", 0.1667, 0.3333, 0.1688], ["N", 0.3333, 0.6667, 0.1688], ["N", 0.3333, 0.1667, 0.1688], ["N", 0.5, 0.5, 0.1688], ["N", 0.6667, 0.8333, 0.1688], ["N", 0.5, 0.0, 0.1688], ["N", 0.6667, 0.3333, 0.1688], ["N", 0.8333, 0.6667, 0.1688], ["N", 0.8333, 0.1667, 0.1688], ["Ga", 0.0, 0.5, 0.208], ["Ga", 0.1667, 0.8333, 0.208], ["Ga", 0.0, 0.0, 0.208], ["Ga", 0.1667, 0.3333, 0.208], ["Ga", 0.3333, 0.6667, 0.208], ["Ga", 0.3333, 0.1667, 0.208], ["Ga", 0.5, 0.5, 0.208], ["Ga", 0.6667, 0.8333, 0.208], ["Ga", 0.5, 0.0, 0.208], ["Ga", 0.6667, 0.3333, 0.208], ["Ga", 0.8333, 0.6667, 0.208], ["Ga", 0.8333, 0.1667, 0.208], ["N", 0.1667, 0.6667, 0.2208], ["N", 0.3333, 1.0, 0.2208], ["N", 0.1667, 0.1667, 0.2208], ["N", 0.3333, 0.5, 0.2208], ["N", 0.5, 0.8333, 0.2208], ["N", 0.5, 0.3333, 0.2208], ["N", 0.6667, 0.6667, 0.2208], ["N", 0.8333, 1.0, 0.2208], ["N", 0.6667, 0.1667, 0.2208], ["N", 0.8333, 0.5, 0.2208], ["N", 0.0, 0.8333, 0.2208], ["N", 1.0, 0.3333, 0.2208], ["H", 0.3333, 1.0, 0.2413], ["H", 0.1667, 0.1667, 0.2413], ["H", 0.3333, 0.5, 0.2413], ["H", 0.5, 0.8333, 0.2413], ["H", 0.6667, 0.6667, 0.2413], ["H", 0.6667, 0.1667, 0.2413], ["H", 0.8333, 0.5, 0.2413], ["H", 0.0, 0.8333, 0.2413], ["H", 1.0, 0.3333, 0.2413], ["Sr", 0.3782, 0.266, 0.6403], ["O", 0.9845, 0.6612, 0.7955], ["O", 0.681, 0.7523, 0.9054], ["O", 0.3605, 0.002, 0.6594], ["Sr", 0.7268, 0.3713, 0.7343], ["O", 0.8902, 0.7809, 0.6573], ["O", 0.1382, 0.7264, 0.8788], ["O", 0.0489, 0.0397, 0.9018], ["O", 0.4492, 0.2994, 0.8416], ["O", 0.3329, 0.6441, 0.9646], ["Sr", 0.0544, 0.2144, 0.9303], ["Si", 0.2519, 0.7183, 0.6179], ["O", 0.3306, 0.0085, 0.8866], ["O", 0.8996, 0.1444, 0.8449], ["Sr", 0.2741, 0.1972, 0.8816], ["O", 0.6476, 0.2181, 0.814], ["Si", 0.5677, 0.8077, 0.6975], ["O", 0.1871, 0.3557, 0.5979], ["Si", 0.84, 0.015, 0.6103], ["O", 0.3204, 0.1507, 0.9597], ["O", 0.5508, 0.9166, 0.6762], ["O", 0.7091, 0.5127, 0.8529], ["O", 0.4928, 0.4298, 0.8883], ["Si", 0.8618, 0.8274, 0.686], ["O", 0.6926, 0.7814, 0.6854], ["Si", 0.3282, 0.5019, 0.953], ["O", 0.1826, 0.8118, 0.724], ["O", 0.6517, 0.513, 0.708], ["O", 0.9358, 0.0002, 0.6892], ["O", 0.7029, 0.3669, 0.9614], ["Sr", 0.6482, 0.6738, 0.6345], ["O", 0.4386, 0.2906, 0.6883], ["Si", 0.8138, 0.2207, 0.9016], ["O", 0.1818, 0.4247, 0.7301], ["Sr", 0.9025, 0.509, 0.8723], ["Sr", 0.3272, 0.0581, 0.7077], ["O", 0.4236, 0.6716, 0.7032], ["O", 0.137, 0.1125, 0.6528], ["O", 0.5529, 0.36, 0.7657], ["Sr", 0.1986, 0.7055, 0.8226], ["O", 0.3991, 0.8147, 0.6336], ["O", 0.709, 0.3403, 0.6823], ["O", 0.2072, 0.1054, 0.7427], ["Si", 0.5426, 0.4535, 0.857], ["O", 0.6289, 0.8991, 0.7247], ["O", 0.4686, 0.5151, 0.5978], ["Sr", 0.6999, 0.4476, 0.8054], ["O", 0.7735, 0.0611, 0.9049], ["O", 0.9733, 0.312, 0.8875], ["O", 0.8009, 0.1378, 0.5988], ["Si", 0.6031, 0.4058, 0.6833], ["O", 0.858, 0.4035, 0.7751], ["Si", 0.1851, 0.4509, 0.7623], ["O", 0.8052, 0.7036, 0.9624], ["O", 0.5384, 0.0806, 0.7307], ["Sr", 0.4088, 0.0245, 0.9362], ["O", 0.9492, 0.024, 0.963], ["Sr", 0.0395, 0.1727, 0.7322], ["Sr", 0.1017, 0.9196, 0.6258], ["Si", 0.9809, 0.56, 0.7721], ["O", 0.0109, 0.595, 0.6916], ["O", 0.9863, 0.4865, 0.9649], ["O", 0.5198, 0.0123, 0.5937], ["O", 0.5659, 0.9953, 0.9653], ["Sr", 0.1631, 0.6409, 0.9299], ["Sr", 0.3125, 0.3863, 0.8144], ["Sr", 0.1932, 0.5184, 0.6822], ["O", 0.8666, 0.0439, 0.642], ["O", 0.81, 0.1704, 0.7296], ["O", 0.1337, 0.568, 0.7693], ["O", 0.2936, 0.1205, 0.5996], ["Si", 0.6605, 0.0472, 0.7403], ["O", 0.9346, 0.7835, 0.7095], ["Si", 0.0197, 0.2978, 0.8551], ["Sr", 0.449, 0.645, 0.885], ["Sr", 0.373, 0.7751, 0.7531], ["O", 0.4958, 0.5576, 0.8427], ["O", 0.3854, 0.85, 0.8539], ["O", 0.2086, 0.8058, 0.5975], ["Sr", 0.6507, 0.5385, 0.9269], ["O", 0.0214, 0.4273, 0.8389], ["Si", 0.3198, 0.4912, 0.6107], ["O", 0.7034, 0.8697, 0.6006], ["Si", 0.4689, 0.9534, 0.6525], ["O", 0.6453, 0.0148, 0.7715], ["Si", 0.3035, 0.8495, 0.8812], ["O", 0.305, 0.6286, 0.5976], ["O", 0.18, 0.828, 0.9596], ["O", 0.1725, 0.3117, 0.8553], ["Si", 0.6482, 0.1378, 0.6082], ["O", 0.9784, 0.0284, 0.597], ["Sr", 0.4371, 0.4301, 0.735], ["O", 0.7103, 0.2611, 0.8877], ["O", 0.6834, 0.2931, 0.5997], ["Si", 0.0252, 0.6994, 0.7149], ["Si", 0.0049, 0.1144, 0.6641], ["O", 0.6181, 0.4681, 0.6528], ["O", 0.9499, 0.6169, 0.7434], ["Sr", 0.7666, 0.1668, 0.6822], ["Sr", 0.4797, 0.1188, 0.7803], ["O", 0.1948, 0.3646, 0.9664], ["Sr", 0.0087, 0.8695, 0.9362], ["O", 0.4754, 0.5122, 0.9626], ["O", 0.852, 0.2808, 0.933], ["O", 0.0185, 0.2558, 0.6755], ["Sr", 0.8783, 0.5473, 0.6493], ["O", 0.8475, 0.6724, 0.6032], ["O", 0.293, 0.8779, 0.7859], ["O", 0.2924, 0.4912, 0.9218], ["O", 0.3377, 0.4976, 0.6419], ["O", 0.0945, 0.3052, 0.778], ["Sr", 0.1084, 0.8887, 0.7661], ["Sr", 0.5412, 0.1265, 0.8541], ["Sr", 0.8437, 0.2063, 0.8006], ["O", 0.6168, 0.0917, 0.6394], ["O", 0.347, 0.5379, 0.7722], ["O", 0.8803, 0.5299, 0.9219], ["Sr", 0.6904, 0.8966, 0.9411], ["Si", 0.85, 0.4184, 0.9454], ["O", 0.1257, 0.6166, 0.6363], ["Sr", 0.8461, 0.9402, 0.8752], ["O", 0.3713, 0.8125, 0.9071]]}, "definitions": "The barrier for holes is the channel's valence edge less the insulator's, and that for electrons is the insulator's conduction edge less the channel's. By our own rule, the glass's valence edge passes over one filled level for every 20 anions, which in oxides usually puts it 0.2 to 0.7 eV under the highest, and with nitrogen can put it further. Its conduction edge passes over up to as many empty levels that are spread over fewer than ten atoms.", "run_times": ["r²SCAN and HSE06 on the channel's crystal (4 atoms): 11 s on 16 vCPUs (Intel Xeon).", "melt, quench and vibrations of the glass with PET-MAD, 6 runs (108 atoms): 1,565 to 3,192 s each on 4 vCPUs (AMD EPYC).", "r²SCAN relaxation of the glass in the DFT code, 6 runs (108 atoms): 127 to 496 s each on 16 vCPUs (AMD EPYC, Intel Xeon).", "levels of the glass in the DFT code, once with HSE06 and twice with dielectric-dependent PBE0, 6 runs (108 atoms): 203 to 370 s each on 16 vCPUs (AMD EPYC, Intel Xeon).", "melt and quench of the insulator on the channel with PET-MAD, 10 runs (290 atoms): 1,551 to 13,207 s each on 16 vCPUs (AMD EPYC).", "r²SCAN relaxation of the stack in the DFT code, 10 runs (380 atoms): 434 to 940 s each on 16 vCPUs (AMD EPYC, Intel Xeon)."]}